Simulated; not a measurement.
{"formula": "KNa3F4", "space_group": "Cmmm", "property": "relaxed structure and formation energy", "method": {"name": "r²SCAN", "program": "dft", "known_error": "On oxides and halides in our tests, it missed measured formation enthalpies by 0.07 eV per atom and volumes by 1% on average. Its competing phases and elements may have used any of our builds. Put on one zero, their energies agreed within 0.13 meV per atom in nine of ten, but about one magnetic run in fifty ended in another state."}, "notes": ["A learned potential took the relaxation's first steps, and DFT finished it. No distortion of lower symmetry was looked for, except any that an order of spins or orbitals brings, so the crystal may be unstable against one.", "The hull is built from a list of measured and predicted phases of these elements, in the same method. Most of those were relaxed by a learned potential and then loosely by DFT, which in a few left the potential's cell as it was.", "A label such as Na1 counts that element's sites, in the structure's order.", "The formation energy is relative to bcc K, bcc Na and F₂ molecules.", "Our list of phases has no other structure of this formula, so none was compared.", "The gap of a halide in r²SCAN is typically 25 to 35% too narrow, by our tests."], "structure": {"cell": {"a": 6.826, "b": 9.613, "c": 3.376}, "sites": [["K", "2a", 0, 0, 0], ["Na", "2b", 0.5, 0, 0], ["Na", "4f", 0.25, 0.25, 0.5], ["F", "4h", 0.2742, 0, 0.5], ["F", "4i", 0, 0.2612, 0]], "relaxed_in": "r²SCAN", "before_relaxation": {"source": "a calculated one from the Alexandria database", "space_group": "Cmmm", "cell": {"a": 6.933, "b": 9.8, "c": 3.45}, "sites": [["K", "2a", 0, 0, 0], ["Na", "2b", 0.5, 0, 0], ["Na", "4f", 0.25, 0.25, 0.5], ["F", "4h", 0.2731, 0, 0.5], ["F", "4i", 0, 0.2598, 0]]}}, "values": {"formation_energy_eV_per_atom": -2.898, "energy_above_hull_meV_per_atom": 47, "cohesive_energy_eV_per_atom": 3.85, "band_gap_eV": 6.87, "gap_is_direct": true, "least_direct_gap_eV": 6.87, "density_g_per_cm3": 2.76, "volume_Å3_per_atom": 13.85, "magnetic_order": "none", "dimensions_of_bonding": 3, "is_polar": false, "nearest_neighbours_Å": {"Na–F": 2.29, "K–F": 2.51}, "neighbours": {"K": "6 F (2 at 2.51 and 4 at 2.52 Å) [KF₆ octahedron, angles 84 to 96°]", "Na1": "6 F (4 at 2.29 and 2 at 2.30 Å) [NaF₆ octahedron, angles 85 to 95°]", "Na2": "6 F (4 at 2.40 and 2 at 2.41 Å) [NaF₆ octahedron, angles 85 to 95°]", "F1": "4 Na (2 at 2.29 and 2 at 2.41 Å) and 2 K at 2.52 Å", "F2": "5 Na (1 at 2.30 and 4 at 2.40 Å) and 1 K at 2.51 Å"}, "shortest_distances_of_other_pairs_Å": {"K–K": 3.38, "Na–Na": 3.38, "K–Na": 3.4}, "lowest_mixture_of_other_formulas": [{"formula": "NaF", "space_group": "Fm-3m", "share_of_atoms": 0.75, "formation_energy_eV_per_atom": -2.951, "structure_is_from": "the Materials Project"}, {"formula": "KF", "space_group": "Fm-3m", "share_of_atoms": 0.25, "formation_energy_eV_per_atom": -2.929, "structure_is_from": "the Materials Project"}], "energy_above_that_mixture_meV_per_atom": 47}, "notes_on_the_results": {"notes": ["Through its 6 F, Na1 shares edges with 10 Na. Through its 6 F, Na2 shares edges with 8 Na, and corners with 6 Na (Na–F–Na 172 to 175°). That count leaves out K.", "The relaxed crystal is itself among the listed phases, one from Alexandria.", "No moments survive from a start with parallel spins.", "The band gap is direct, at Γ."]}, "run_times": {"relaxation_and_ground_state": ["The learned potential PET-MAD, first guess at the structure, which DFT may not use (8 atoms): 9 s on 4 vCPUs (Intel Xeon).", "r²SCAN single point, 2 runs (8 atoms): 8 s (336 k-points) and 9 s (105 k-points, spin-polarised) on 4 vCPUs (Intel Xeon).", "r²SCAN relaxation (8 atoms, 105 k-points, 5 steps): 9 s on 4 vCPUs (Intel Xeon).", "r²SCAN single point with band energies, 2 runs (8 atoms, 105 k-points): 9 s (bands at 88 k-points) and 10 s (bands at 4 k-points) on 4 vCPUs (Intel Xeon).", "Together these used 3.6 vCPU-minutes."]}}